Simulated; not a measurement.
{"formula": "Zr6AgAu", "space_group": "Pm-3", "property": "relaxed structure and formation energy", "method": {"name": "r²SCAN", "program": "our DFT code", "known_error": "On alloys and other crystals with few anions or none in our tests, it missed measured formation enthalpies by 0.05 eV per atom and volumes by 1.5% on average. Its competing phases and elements may have used any of our builds. Put on one zero, their energies agreed within 0.13 meV per atom in nine of ten, but about one magnetic run in fifty ended in another state."}, "notes": ["A learned potential took the relaxation's first steps, and DFT finished it. No distortion of lower symmetry was looked for, except any that an order of spins or orbitals brings, so the crystal may be unstable against one.", "The values with spin–orbit coupling rest on a further run, with no atom moved. All the others leave it out. In our tests on six compounds, our DFT code and VASP differed by 0.01 eV per atom on average in the coupling's effect on the formation energy.", "The hull is built from a list of measured and predicted phases of these elements, in the same method. Most of those were relaxed by a learned potential and then loosely by DFT, which in a few left the potential's cell as it was.", "In our tests the cohesive energies of 22 transition metals missed by 0.4 eV per atom on average, and a compound carries its elements' errors in proportion.", "The states at the Fermi level are averaged over about 0.1 eV.", "The formation energy is relative to ω-Zr (lower in r²SCAN than its usual form), fcc Ag and fcc Au.", "Our list of phases has no other structure of this formula, so none was compared."], "values": {"formation_energy_eV_per_atom": -0.19, "energy_above_hull_meV_per_atom": 34, "cohesive_energy_eV_per_atom": 5.24, "band_gap_eV": 0.0, "states_at_fermi_level_per_eV_per_atom": 1.13, "unenhanced_sommerfeld_coefficient_mJ_per_K2_per_mol_of_atoms": 2.67, "density_g_per_cm3": 8.37, "volume_Å3_per_atom": 21.13, "magnetic_order": "none", "formation_energy_with_spin_orbit_eV_per_atom": -0.206, "band_gap_with_spin_orbit_eV": 0.0, "states_at_fermi_level_with_spin_orbit_per_eV_per_atom": 1.12, "dimensions_of_bonding": 3, "is_polar": false, "nearest_neighbours_Å": {"Zr–Zr": 2.75, "Zr–Au": 3.09, "Zr–Ag": 3.1}, "neighbours": {"Zr": "10 Zr (1 at 2.75, 1 at 2.78 and 8 at 3.39 Å), 2 Au at 3.09 Å and 2 Ag at 3.10 Å", "Ag": "12 Zr at 3.10 Å [icosahedron]", "Au": "12 Zr at 3.09 Å [icosahedron]"}, "lowest_mixture_of_other_formulas": [{"formula": "Zr3Au", "space_group": "Pm-3n", "share_of_atoms": 0.5, "formation_energy_eV_per_atom": -0.375, "structure_is_from": "the Materials Project"}, {"formula": "Zr2Ag", "space_group": "I4/mmm", "share_of_atoms": 0.375, "formation_energy_eV_per_atom": -0.097, "structure_is_from": "the Materials Project"}, {"formula": "Zr", "share_of_atoms": 0.125}], "energy_above_that_mixture_meV_per_atom": 34}, "structure": {"cell": {"a": 5.529}, "sites": [["Zr", "6f", 0.2518, 0, 0.5], ["Ag", "1a", 0, 0, 0], ["Au", "1b", 0.5, 0.5, 0.5]], "relaxed_in": "r²SCAN", "before_relaxation": {"source": "a calculated one from the Alexandria database", "space_group": "Pm-3", "cell": {"a": 5.545}, "sites": [["Zr", "6f", 0.2514, 0, 0.5], ["Ag", "1a", 0, 0, 0], ["Au", "1b", 0.5, 0.5, 0.5]]}}, "notes_on_the_results": {"notes": ["No lower state came from starting with parallel or opposed spins."]}, "run_times": {"relaxation_and_ground_state": ["The learned potential PET-MAD, first guess at the structure, which DFT may not use (8 atoms): 12 s on 4 vCPUs (Intel Xeon).", "Our DFT code, r²SCAN single point, 11 runs (8 atoms): from 5 s (256 k-points, light settings) to 21 s (250 k-points, spin-polarised, light settings) on 4 vCPUs, summing to 2.4 min.", "Our DFT code, r²SCAN single point, 6 runs (16 atoms, spin-polarised, light settings): from 10 s to 37 s (both of those: 5×5×5 k-mesh) on 16 vCPUs, summing to 2.1 min.", "Our DFT code, r²SCAN relaxation (8 atoms, 250 k-points, 4 steps): 14 s on 4 vCPUs (AMD EPYC).", "Our DFT code, r²SCAN single point with band energies (8 atoms, 250 k-points, bands at 98 k-points): 11 s on 4 vCPUs (AMD EPYC).", "Our DFT code, r²SCAN single point with density of states (8 atoms, 108 k-points, 864-point k-mesh for the density of states): 9 s on 4 vCPUs (AMD EPYC).", "Our DFT code, r²SCAN+SOC single point with density of states (8 atoms, 108 k-points, 864-point k-mesh for the density of states): 9 s on 16 vCPUs (AMD EPYC).", "Together these used 49 vCPU-minutes."]}}